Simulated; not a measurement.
{"formula": "BaLa2MgO5", "space_group": "Immm", "property": "dielectric response", "method": {"name": "r²SCAN perturbation theory, at 0 K", "program": "dft", "known_error": "In our tests against measurements, in r²SCAN, electronic permittivities of main-group and closed-shell compounds were typically 4% too high (65 crystals)."}, "notes": ["The indices and the reflectance, at normal incidence, hold well below the gap and above the vibrations, and the polarisability is by Clausius and Mossotti's relation. A single permittivity is a mean over directions, and the single index and the reflectance follow from the mean electronic permittivity. The principal indices are listed lowest first, and the birefringence is their spread.", "Tensors have x along a and y in the plane of a and b, and a Born tensor is that of the atom at its site's listed position, with a row for each direction of the field. An element's sites are numbered in the structure's order.", "The listed frequencies are harmonic, at Γ and transverse, with each degenerate set given once. Stability away from Γ wasn't calculated.", "The remaining notes are on the crystal's structure and ground state.", "The gap in r²SCAN is typically 20 to 30% too narrow, by our tests."], "caution": "Some of these results are doubtful; see the notes after them.", "values": {"static_permittivity": null, "electronic_permittivity": 4.21, "ionic_permittivity": null, "refractive_index": 2.05, "principal_refractive_indices": [2.049, 2.051, 2.053], "birefringence": 0.005, "reflectance_below_the_gap": 0.119, "electronic_polarisability_Å3_per_formula_unit": 17.3, "static_permittivity_tensor": null, "electronic_permittivity_tensor": [[4.2, 0, 0], [0, 4.21, 0], [0, 0, 4.22]], "born_charges_e": [{"site": "Ba", "mean": 2.82, "tensor": [[2.75, 0, 0], [0, 3.05, 0], [0, 0, 2.65]]}, {"site": "La", "mean": 3.94, "tensor": [[3.83, 0, 0], [0, 3.91, 0], [0, 0, 4.08]]}, {"site": "Mg", "mean": 2.05, "tensor": [[1.89, 0, 0], [0, 1.87, 0], [0, 0, 2.39]]}, {"site": "O1", "mean": -2.47, "tensor": [[-1.9, 0, 0], [0, -1.91, 0], [0, 0, -3.6]]}, {"site": "O2", "mean": -2.57, "tensor": [[-2.6, 0, 0], [0, -2.71, 0.24], [0, 0.3, -2.4]]}], "infrared_active_frequencies_cm-1": [15, 49, 99, 122, 160, 190, 250, 258, 317, 355, 361, 388, 556, 698], "permittivity_that_each_adds": null, "other_optical_frequencies_cm-1": [127, 155, 170, 209, 221, 259, 288, 333, 402, 450], "highest_polar_longitudinal_frequency_cm-1": 723}, "structure": {"cell": {"a": 3.89, "b": 6.054, "c": 11.904}, "sites": [["Ba", "2a", 0, 0, 0], ["La", "4j", 0.5, 0, 0.2959], ["Mg", "2c", 0.5, 0.5, 0], ["O", "2d", 0.5, 0, 0.5], ["O", "8l", 0, 0.241, 0.3584]], "relaxed_in": "r²SCAN", "starting_structure": "a calculated one, made by putting other elements into a structure from the Materials Project or the Crystallography Open Database and relaxing it with the learned potential PET-OMat"}, "ground_state": {"method": "r²SCAN", "program": "dft", "energy_above_hull_meV_per_atom": 20, "magnetic_order": "none"}, "notes_on_the_results": {"notes": ["The static permittivity is too unsure to count as a result. A polar vibration, at 15 cm⁻¹, is too near zero to tell whether the crystal would distort, since for such a vibration a real frequency under 20 cm⁻¹ can't be told from an imaginary one. As calculated, the static permittivity would be 198 along a, 55.0 along b and 23.4 along c, with a mean of 92.0. The polar vibrations' mean frequency, weighted by what each adds and taken over inverse squares, is only roughly 18 cm⁻¹.", "The lowest optical vibration's kinetic energy is 73% Ba and 19% La, and the highest one's 65% O and 35% Mg.", "The structure's symmetry forbids piezoelectricity."]}, "run_times": {"this_property": ["r²SCAN DFPT Γ-point phonons, permittivity and Born charges with their ground state (9 atoms, 64 k-points, further k-points of its own for the field's response): 15 s on 16 vCPUs (AMD EPYC).", "r²SCAN DFPT Γ-point phonons with their ground state (9 atoms, 240 k-points): 26 s on 16 vCPUs (AMD EPYC).", "Together these used 11 vCPU-minutes."]}}